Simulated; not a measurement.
{"formula": "PdPtBi4", "space_group": "P4/mmm", "property": "optical response and colour of a metal", "method": {"name": "r²SCAN+rVV10", "program": "dft", "known_error": "In our tests on 21 metals, its reflectance near 633 nm missed the measured one by 4 percentage points in the median, but by 19 to 28 in copper, TiN and AuAl₂, and in an earlier test by 38 in VN."}, "notes": ["The spectrum is that of independent particles, without local fields or spin–orbit coupling. The free electrons' damping isn't calculated, but taken as 0.1 eV. The transitions between bands are smeared by 0.1 eV, and their lifetimes, which would smooth peaks and dips, are left out.", "A reflectance is a flat surface's at normal incidence, and the colour is that of its mirror reflection in daylight. They and ε are means over polarisations. The film is free-standing and has that mean ε, and the sunlight is AM1.5G. The sphere is far smaller than the wavelength, and a value for a range is a mean over photon energy. The dip is the lowest clear local minimum from 390 to 750 nm, and its place is only rough.", "The lowest plasmon is taken as the first energy at which ε₁ rises through zero with an ε₂ under 2, or under 5 if that zero is sharp. The strongest peak of energy loss can lie far higher. Over 8 eV ε₁ often grazes zero, so the plasmon can be many eV wide, and another zero could have counted. Its energy hasn't been tested against measurement."], "structure": {"cell": {"a": 4.785, "c": 6.782}, "sites": [["Pd", "1a", 0, 0, 0], ["Pt", "1d", 0.5, 0.5, 0.5], ["Bi", "4i", 0, 0.5, 0.251]], "relaxed_in": "r²SCAN+rVV10", "starting_structure": "a calculated one from the Open Quantum Materials Database"}, "values": {"unscreened_plasma_energy_of_free_electrons_eV": 5.64, "least_unscreened_plasma_energy_over_polarisations_eV": 5.51, "polarisation_of_plasmon_and_onset": "none, as they are those of the mean ε", "lowest_plasmon_eV": 14.34, "interband_onset_eV": null, "reflectance_percent": {"450 nm": 63, "550 nm": 55, "633 nm": 54, "650 nm": 55}, "permittivity_at_633_nm": {"ε1": -2.9, "ε2": 17}, "dip_in_reflectance": {"wavelength_nm": 610, "reflectance_percent": 54}, "interband_ε2": {"0.5 eV": 127, "0.75 eV": 73, "1 eV": 33, "1.25 eV": 19, "1.5 eV": 14, "2 eV": 17, "3 eV": 12, "5 eV": 8.8}, "plasmonic_quality_−ε1/ε2_at_633_nm": 0.17, "colour_CIELAB": {"L*": 79, "a*": 2, "b*": -6, "C*": 6}, "sunlight_absorbed_by_an_opaque_piece_percent": 32, "daylight_through_a_10_nm_film_percent": 23, "width_of_hyperbolic_range_eV": 0.0, "absorption_of_a_small_sphere_in_water_um2_per_um3": {"400 to 700 nm": 15, "700 to 1350 nm": 5.0}, "mean_interband_ε2_from_800_to_2500_nm": 47}, "ground_state": {"method": "r²SCAN+rVV10", "program": "dft", "energy_above_hull_meV_per_atom": 36, "magnetic_order": "none"}, "notes_on_the_results": {"notes": ["The free electrons' plasma energy is 5.64 eV (5.7 across c and 5.5 along c). With the transitions between bands, the lowest plasmon lies at 14.34 eV, where the mean ε₁ rises through zero and ε₂, with the free electrons' part, is 0.89.", "Up to 8 eV, the mean ε₂ of the transitions between bands has local peaks of 21 at 2.6 eV and 13 at 4.4 eV. It is already over 1 at 0.3 eV, the lowest energy that is looked at, so no onset is given. A clear window, in which it stays under 1 just above the plasmon, is looked for only where the plasmon lies under 5 eV.", "The absorption of a small sphere of it in water has no strong, clear peak between 0.5 and 5 eV, but rises to 60 μm² per μm³ by 5 eV. The sphere's plasmon needs ε₁ near −3.5 and a small ε₂.", "The remaining notes are on the crystal's structure and ground state.", "Another structure of this formula, one from Alexandria in space group P2_1/c, lies 21 meV per atom below the crystal."]}, "run_times": {"this_property": ["r²SCAN+rVV10 single point with independent-particle optics (6 atoms, 392 k-points, 196-point k-mesh for the optics, 104 bands, k·p interpolation between the k-points): 66 s on 4 vCPUs (Intel Xeon)."]}}